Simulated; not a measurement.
{"formula": "RbCdF3", "space_group": "R-3c", "property": "effective masses", "method": {"name": "r²SCAN without spin–orbit coupling or phonons, as the bare bands' conductivity masses, averaged over each edge's carriers at 300 K", "program": "The DFT code and BoltzTraP2 26.3.1", "known_error": "In our tests against HSE06 with spin–orbit coupling, r²SCAN's mean masses were 8% off for the electrons of 12 semiconductors and 13% off for the holes of nine, which were mostly too light."}, "notes": ["The distance to the next band is the least at one k-point, among the states within 0.1 eV of the edge.", "The remaining notes are on the crystal's structure and ground state.", "The gap of a halide in r²SCAN is typically 25 to 35% too narrow, by our tests."], "structure": {"cell": {"a": 6.252, "c": 15.18}, "sites": [["Rb", "6a", 0, 0, 0.25], ["Cd", "6b", 0, 0, 0], ["F", "18e", 0.4673, 0, 0.25]], "relaxed_in": "r²SCAN", "starting_structure": "a calculated one from the Alexandria database"}, "values": {"electron_mass_mₑ": 0.46, "electron_density_of_states_mass_mₑ": 0.45, "effective_density_of_conduction_states_at_300_K_per_cm3": 7.7e+18, "conduction_bottom_at": "Γ", "distance_to_the_next_conduction_band_eV": 4.18, "hole_mass_mₑ": 1.1, "hole_density_of_states_mass_mₑ": 7.1, "effective_density_of_valence_states_at_300_K_per_cm3": 4.8e+20, "valence_top_at": "Γ", "distance_to_the_next_valence_band_eV": 0.0}, "ground_state": {"method": "r²SCAN", "program": "dft", "energy_above_hull_meV_per_atom": 0, "magnetic_order": "none"}, "notes_on_the_results": {"notes": ["Two bands meet at the valence top, to within 5 meV."]}, "run_times": {"this_property": ["r²SCAN single point with band energies, 3 runs (10 atoms, 4×4×4 k-mesh): from 7 s (bands at 1 k-point) to 19 s (bands at 85 k-points) on 4 vCPUs (Intel Xeon), summing to 38 s.", "r²SCAN single point with band energies, 4 runs (10 atoms, 4×4×4 k-mesh): from 7 s (bands at 263 k-points) to 22 s (bands at 320 k-points) on 16 vCPUs (Intel Xeon), summing to 48 s.", "BoltzTraP2, band interpolation and Boltzmann transport (10 atoms, 3 bands, 616 irreducible k-points): 18 s on 4 vCPUs (AMD EPYC).", "Together these used 17 vCPU-minutes."]}}